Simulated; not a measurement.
{"formula": "Ag4CdGe2S7", "space_group": "Cc", "property": "Seebeck coefficient against doping and temperature", "of": {"carriers": "holes"}, "method": {"name": "Boltzmann equation at a constant relaxation time, on r²SCAN's bands with spin–orbit coupling", "program": "The DFT code and BoltzTraP2 26.3.1", "known_error": "In our only tests with gaps over 1 eV in r²SCAN, on three oxides and TiCoSb, whose gaps reach 2.2 eV, it fell short of all 14 measured coefficients, typically by a third. Our checks add no k-points between the lines that a note describes, so a value can occasionally be off by several times what they show, above all where many bands cross near an edge, as in a supercell."}, "notes": ["Each mass is that of one parabolic band with as many holes and the same conductivity or Seebeck coefficient.", "The values without an axis are for grains of all orientations side by side. In so low a symmetry the axes are the conductivity's principal ones, which are found anew at each doping and temperature.", "While one sign of carrier conducts, the coefficient depends on how the relaxation time changes with energy, and not on its length. The second set of values has scattering in proportion to the density of states, which in doped crystals missed measurements by more, nearly always falling short, and sometimes had the wrong sign.", "The highest power factor is sought among the dopings of 10¹⁷ to 10²¹ per cm³ that give the coefficient the carriers' own sign, and leave the Fermi level within 0.5 eV of the gap.", "Doping only moves the Fermi level in the static crystal's bands, which is crude at 10²¹ per cm³. Phonon drag and polarons are left out, and whether the crystal can be so doped or so heated isn't calculated.", "The remaining notes are on the crystal's structure and ground state.", "r²SCAN puts Cu's and Ag's filled d levels too high, so such a compound's gap is typically 0.6 to 1.1 eV too narrow, and can close."], "caution": "Some of these results are doubtful; see the notes after them.", "values": {"net_doping_per_cm3": [1e+18, 1e+19, 1e+20, 1e+21], "seebeck_coefficient_microvolt_per_K": {"300 K": [595, 397, 204, 56], "600 K": [680, 481, 285, 104], "900 K": [593, 529, 333, 144]}, "seebeck_coefficient_with_scattering_by_density_of_states_microvolt_per_K": {"300 K": [553, 355, 159, -15], "600 K": [625, 428, 230, 41], "900 K": [-548, 414, 279, 87]}, "seebeck_coefficient_by_axis_microvolt_per_K": {"best conducting": {"300 K": [583, 385, 214, 65], "600 K": [686, 487, 290, 103], "900 K": [636, 528, 331, 136]}, "second": {"300 K": [604, 406, 190, 35], "600 K": [665, 467, 271, 95], "900 K": [618, 522, 326, 140]}, "third": {"300 K": [615, 418, 232, 80], "600 K": [720, 522, 327, 148], "900 K": [318, 570, 380, 191]}}, "conductivity_over_relaxation_time_1e18_per_ohm_m_s": {"300 K": [0.015, 0.15, 1.4, 8.2], "600 K": [0.009, 0.09, 0.86, 5.9], "900 K": [0.0063, 0.057, 0.56, 4.3]}, "conductivity_over_relaxation_time_by_axis_1e18_per_ohm_m_s": {"best conducting": {"300 K": [0.022, 0.21, 2.1, 14], "600 K": [0.014, 0.14, 1.3, 9.4], "900 K": [0.0094, 0.088, 0.86, 6.7]}, "second": {"300 K": [0.021, 0.21, 2.0, 8.9], "600 K": [0.011, 0.11, 1.1, 6.6], "900 K": [0.0074, 0.069, 0.66, 4.9]}, "third": {"300 K": [0.0026, 0.026, 0.25, 2.0], "600 K": [0.002, 0.02, 0.19, 1.6], "900 K": [0.0021, 0.015, 0.15, 1.4]}}, "undoped_seebeck_coefficient_microvolt_per_K": {"600 K": -836, "900 K": -584}, "undoped_seebeck_coefficient_with_scattering_by_density_of_states_microvolt_per_K": {"600 K": -917, "900 K": -592}, "undoped_seebeck_coefficient_by_axis_microvolt_per_K": {"best conducting": {"600 K": -881, "900 K": -610}, "second": {"600 K": -832, "900 K": -575}, "third": {"600 K": -784, "900 K": -560}}, "undoped_conductivity_over_relaxation_time_1e18_per_ohm_m_s": {"600 K": 0.00012, "900 K": 0.0084}, "undoped_conductivity_over_relaxation_time_by_axis_1e18_per_ohm_m_s": {"best conducting": {"600 K": 0.00013, "900 K": 0.0096}, "second": {"600 K": 0.00011, "900 K": 0.0079}, "third": {"600 K": 0.00011, "900 K": 0.0076}}, "undoped_carriers_of_each_sign_per_cm3": {"600 K": 810000000000000.0, "900 K": 6.6e+16}, "fermi_level_below_the_valence_band_top_eV": {"300 K": [-0.12, -0.06, 0.01, 0.11], "600 K": [-0.31, -0.19, -0.07, 0.08], "900 K": [-0.52, -0.34, -0.16, 0.04]}, "conductivity_mass_in_electron_masses": {"300 K": [1.9, 1.9, 2.0, 3.4], "600 K": [3.1, 3.1, 3.3, 4.8], "900 K": [4.9, 4.9, 5.1, 6.5]}, "seebeck_mass_in_electron_masses": {"300 K": [2.2, 2.2, 2.1, 1.9], "600 K": [2.1, 2.1, 2.1, 1.9], "900 K": [2.1, 2.1, 2.1, 1.9]}, "highest_power_factor_over_relaxation_time_1e10_W_per_m_K2_s": {"300 K": 6.1, "600 K": 8.9, "900 K": 9.8}, "doping_at_that_power_factor_per_cm3": {"300 K": 2e+20, "600 K": 3e+20, "900 K": 5e+20}, "seebeck_coefficient_at_that_power_factor_microvolt_per_K": {"300 K": 170, "600 K": 185, "900 K": 192}, "gap_of_these_bands_eV": 1.14}, "structure": {"cell": {"a": 17.568, "b": 6.834, "c": 10.588, "beta": 93.36}, "sites": [["Ag", "4a", 0, 0.1178, 0], ["Ag", "4a", 0.0683, 0.2998, 0.3547], ["Ag", "4a", 0.2182, 0.3148, 0.0744], ["Ag", "4a", 0.2752, 0.1703, 0.4543], ["Cd", "4a", 0.4275, 0.1697, 0.1657], ["Ge", "4a", 0.138, 0.1799, 0.711], ["Ge", "4a", 0.349, 0.3279, 0.7849], ["S", "4a", 0.046, 0.3245, 0.8143], ["S", "4a", 0.1098, 0.1252, 0.1656], ["S", "4a", 0.1636, 0.3421, 0.5412], ["S", "4a", 0.2445, 0.1722, 0.8571], ["S", "4a", 0.3185, 0.3591, 0.2557], ["S", "4a", 0.3895, 0.1852, 0.6127], ["S", "4a", 0.4398, 0.2917, 0.9379]], "relaxed_in": "r²SCAN", "starting_structure": "a calculated one from the Materials Project"}, "ground_state": {"method": "r²SCAN", "program": "dft", "energy_above_hull_meV_per_atom": 4, "magnetic_order": "none"}, "notes_on_the_results": {"notes": ["The undoped crystal's own electrons and holes change the coefficient by 10 μV/K or more up to 10¹⁸ per cm³ at 900 K, and the second set's often at heavier doping and lower temperature too. Those values hang on the gap, and on giving electrons and holes the same relaxation time. r²SCAN usually makes a gap too narrow. HSE06 gives these bands a gap of 1.85 eV.", "The bands have a gap of 1.14 eV, against a gap of 1.15 eV without spin–orbit coupling.", "Within 0.3 eV of their top, the valence bands have maxima at a point near k = (0.02, 0.55, 0) (2 valleys, in one spin–orbit branch), at the zone-boundary point k = (0.5, 0.5, 0) (one valley, in one spin–orbit branch, 0.01 eV lower), at Γ (one valley, 0.07 eV lower), at the zone-boundary point k = (1, 0, 0) (one valley, in one spin–orbit branch, 0.10 eV lower) and further off at other points. Here k is in the reciprocal axes of the conventional cell. Valleys with a barrier of under 15 meV between them count as one. Where the coupling parts the spins, a valley that is named for a point may lie beside it. Where two bands cross, the interpolation can make the crossing look like a valley.", "The sums count the calculated bands' states within 1.2 eV of the band edges, with BoltzTraP2's limit on the Fermi function's argument (fd._FD_XMAX) set to 60. For the second set, our script finds the mean squared velocity at each energy in bins of 0.005 meV, on up to eight randomly shifted k-meshes.", "BoltzTraP2 interpolated the bands from 282 k-points that symmetry leaves distinct, and misses further points near the edges by about 2 meV. The crystal's lattice planes lie up to 10.6 Å apart, so each k-point near a band edge was put on a line of 12 across the zone, at right angles to those planes. As a check, the sums were repeated with lines of half as many, and with a Fourier series that is smoother from one line to the next, each time with other random shifts. That changes the given tables of Seebeck coefficients and conductivities by 3% or less, with a coefficient's size taken as at least 86 μV/K and at most 500.", "The undoped values hang on the gap, and the coefficient above all on the assumption that electrons and holes have the same relaxation time. At 600 and 900 K they hold only for a perfect crystal, since a real one's defects can outnumber so few carriers. At 300 K so few carriers cross the gap that they aren't given."]}, "run_times": {"this_property": ["r²SCAN+SOC single point with band energies, 3 runs (28 atoms, 24 k-points): from 53 s (bands at 5 k-points) to 3.7 min (bands at 95 k-points) on 16 vCPUs (AMD EPYC), summing to 6.7 min.", "r²SCAN+SOC single point with band energies, 2 runs (28 atoms, 24 k-points): 9.2 min (bands at 100 k-points) and 11 min (bands at 101 k-points) on 16 vCPUs (Intel Xeon).", "BoltzTraP2, band interpolation and Boltzmann transport, 3 runs (28 atoms, 30 bands): from 10 s to 14 s (both of those: 282 irreducible k-points) on 4 vCPUs (AMD EPYC), summing to 35 s.", "BoltzTraP2, band interpolation and search for valleys (28 atoms, 30 bands, 87 irreducible k-points): 3 s on 4 vCPUs (AMD EPYC).", "Together these used 7.1 vCPU-hours."]}}